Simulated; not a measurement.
{"formula": "La2AsTe", "space_group": "R-3m", "property": "relaxed structure and formation energy", "method": {"name": "r²SCAN+rVV10", "program": "dft", "known_error": "On compounds with a large volume per atom in our tests, it missed measured formation enthalpies by 0.06 eV per atom and volumes by 1.7% on average. Its competing phases and elements may have used one too. Put on one zero, their energies agreed within 0.13 meV per atom in nine of ten, but about one magnetic run in fifty ended in another state."}, "notes": ["A learned potential took the relaxation's first steps, and DFT finished it. No distortion of lower symmetry was looked for, except any that an order of spins or orbitals brings, so the crystal may be unstable against one.", "The values with spin–orbit coupling rest on a further run, with no atom moved. All the others leave it out.", "The hull is built from a list of measured and predicted phases of these elements, in the same method. Most of those were relaxed by a learned potential and then loosely by DFT, which in a few left the potential's cell as it was.", "The states at the Fermi level are averaged over about 0.1 eV.", "The formation energy is relative to double hcp La, grey As and trigonal Te.", "Our list of phases has no other structure of this formula, so none was compared."], "structure": {"cell": {"a": 4.428, "c": 22.267}, "sites": [["La", "6c", 0, 0, 0.2588], ["As", "3a", 0, 0, 0], ["Te", "3b", 0, 0, 0.5]], "relaxed_in": "r²SCAN+rVV10", "before_relaxation": {"source": "a calculated one from the Alexandria database", "space_group": "R-3m", "cell": {"a": 4.436, "c": 22.371}, "sites": [["La", "6c", 0, 0, 0.2588], ["As", "3a", 0, 0, 0], ["Te", "3b", 0, 0, 0.5]]}}, "values": {"formation_energy_eV_per_atom": -1.906, "energy_above_hull_meV_per_atom": 0, "cohesive_energy_eV_per_atom": 5.41, "band_gap_eV": 0.0, "states_at_fermi_level_per_eV_per_atom": 0.44, "unenhanced_sommerfeld_coefficient_mJ_per_K2_per_mol_of_atoms": 1.04, "density_g_per_cm3": 6.33, "volume_Å3_per_atom": 31.51, "magnetic_order": "none", "formation_energy_with_spin_orbit_eV_per_atom": -1.904, "band_gap_with_spin_orbit_eV": 0.0, "states_at_fermi_level_with_spin_orbit_per_eV_per_atom": 0.44, "dimensions_of_bonding": 3, "is_polar": false, "nearest_neighbours_Å": {"La–As": 3.05, "La–Te": 3.28}, "neighbours": {"La": "3 As at 3.05 Å and 3 Te at 3.28 Å [LaAs₃Te₃ octahedron, angles 85 to 93°]", "As": "6 La at 3.05 Å", "Te": "6 La at 3.28 Å"}, "lowest_mixture_of_other_formulas": [{"formula": "La3AsTe2", "space_group": "C2/m", "share_of_atoms": 0.5, "formation_energy_eV_per_atom": -1.887, "structure_is_from": "Alexandria"}, {"formula": "La3As2Te", "space_group": "P-3m1", "share_of_atoms": 0.5, "formation_energy_eV_per_atom": -1.896, "structure_is_from": "OQMD"}], "energy_above_that_mixture_meV_per_atom": -14}, "notes_on_the_results": {"notes": ["Through its 3 As and 3 Te, La shares edges with 12 La, and corners with 6 La (La–As/Te–La 180°).", "The relaxed crystal is itself among the listed phases, one from Alexandria.", "No lower state came from starting with parallel spins. The first, coarse run had moments, which died in the relaxation."]}, "run_times": {"relaxation_and_ground_state": ["The learned potential PET-MAD, first guess at the structure, which DFT may not use (4 atoms): 11 s on 4 vCPUs (Intel Xeon).", "r²SCAN+rVV10 single point, 4 runs (4 atoms): from 8 s (256 k-points, light settings) to 10 s (256 k-points, spin-polarised, light settings) on 4 vCPUs (AMD EPYC), summing to 36 s.", "r²SCAN+rVV10 relaxation, 2 runs (4 atoms, 4 steps): 10 s (338 k-points, spin-polarised) and 11 s (1,728 k-points) on 16 vCPUs (AMD EPYC).", "r²SCAN+rVV10 single point with band energies (4 atoms, 392 k-points, bands at 180 k-points): 21 s on 4 vCPUs (AMD EPYC).", "r²SCAN+rVV10 single point with density of states (4 atoms, 1,323 k-points): 10 s on 16 vCPUs (AMD EPYC).", "r²SCAN+rVV10+SOC single point with density of states (4 atoms, 1,323 k-points): 18 s on 16 vCPUs (AMD EPYC).", "Together these used 18 vCPU-minutes."]}}